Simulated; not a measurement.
{"formula": "Sr3Pa2ZrN6", "space_group": "C2/m", "property": "plasma frequency and Fermi velocity", "method": {"name": "r²SCAN", "program": "The DFT code and BoltzTraP2 26.3.1", "known_error": "In our tests on 28 metals, its plasma frequencies missed the measured ones by 13% in the median and were mostly too high, most of all in the magnets Fe and FeSn, at 1.7 and 2.6 times the measured."}, "notes": ["BoltzTraP2 interpolated the bands from 848 irreducible k-points. The sums over the Fermi surface are at 300 K, without spin–orbit coupling. The plasma frequency is Drude's, unscreened. All electrons are taken to have one mean free path λ, which isn't calculated. Correlations that make electrons heavier are left out.", "In reality an actinide's 5f bands are much changed by spin–orbit coupling and by correlation, which are left out, so these figures are only a rough guide wherever those bands reach the Fermi level.", "The remaining notes are on the crystal's structure and ground state.", "Few compounds of Pa have been made, so a missing competing phase is likelier than usual.", "DFT can miss strong correlation in the 5f bands of protactinium, so the real states at the Fermi level may be quite different."], "structure": {"cell": {"a": 6.098, "b": 10.561, "c": 6.292, "beta": 108.8}, "sites": [["Sr", "2a", 0, 0, 0], ["Sr", "4g", 0, 0.3364, 0], ["Pa", "4h", 0, 0.1669, 0.5], ["Zr", "2d", 0, 0.5, 0.5], ["N", "4i", 0.234, 0, 0.6975], ["N", "8j", 0.2313, 0.3343, 0.6971]], "relaxed_in": "r²SCAN", "starting_structure": "a calculated one from the Alexandria database"}, "values": {"plasma_frequency_eV": 2.65, "rms_fermi_velocity_1e5_m_per_s": 2.77, "resistivity_times_mean_free_path_1e-16_ohm_m2": 21.8, "lowest_plasma_frequency_eV": 2.23, "highest_plasma_frequency_eV": 3.26, "resistivity_times_mean_free_path_along_best_axis_1e-16_ohm_m2": 16.0, "resistivity_times_mean_free_path_along_worst_axis_1e-16_ohm_m2": 28.2}, "ground_state": {"method": "r²SCAN", "program": "dft", "energy_above_hull_meV_per_atom": 34, "magnetic_order": "none"}, "notes_on_the_results": {"notes": ["The plasma frequency is 3.26 eV at 5° from the normal to the ab plane, 2.35 at 5° from a and 2.23 along b, with a root mean square of 2.65. On their own k-mesh, these sums have 0.56 states per eV and atom at the Fermi level.", "The resistivity times λ is 16.0 × 10⁻¹⁶ Ω m² at 3° from the normal to the ab plane, 25.1 at 3° from a and 28.2 along b, with a harmonic mean of 21.8."]}, "run_times": {"this_property": ["r²SCAN single point with band energies, 5 runs (12 atoms, 252 k-points): from 23 s (bands at 336 k-points) to 37 s (bands at 320 k-points) on 16 vCPUs (Intel Xeon), summing to 2.3 min.", "BoltzTraP2, band interpolation and Boltzmann transport, 3 runs (12 atoms, 3 bands): from 3 s (129 irreducible k-points) to 4 s (848 irreducible k-points) on 4 vCPUs (Intel Xeon), summing to 10 s.", "Together these used 38 vCPU-minutes."]}}